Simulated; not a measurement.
{"what": "The passage of one Ca atom through graphene with a divacancy whose 4 rim atoms are replaced by O.", "series": ["Metals through graphene with a divacancy whose 4 rim atoms are replaced by O (the metal changes)", "Ca through openings in graphene (the opening changes)"], "method": "Plane-wave PAW DFT in our DFT code, with a smooth cutoff about 540 eV, Gaussian smearing of 0.05 eV, a dipole correction and a search for lower electronic states at each minimum and top. Structures, and every value that names no other method, are from r²SCAN+rVV10 on a shifted 2×2 k-mesh, at its own lattice constant. The values of HSE06+rVV10, rev-vdW-DF2, RPBE are single points at those structures, and not their own minima or saddles. HSE06's rVV10 has our DFT code's own fitted damping. RPBE has no dispersion. Each value under energies includes the change that r²SCAN+rVV10 gave on a shifted 4×4 k-mesh. The periodic cell is neutral, with one guest, and the sheet free-standing, with no substrate, metal film or field. Energies are static, with no zero-point or thermal terms, and with collinear spin and no spin–orbit coupling.", "search": "The learned potential PET-MAD-S 1.6 proposed the structures: it dropped the atom on up to ten spots of each face (or of one, where they're alike) and put it at 16 random places in the sheet, all within 2.5 Å of the defect's middle, and relaxed 13 ways through, of which 2 had their minima relaxed in DFT. The minima and tops given here were then relaxed in r²SCAN+rVV10, with every atom free and the cell fixed, the tops by a climbing elastic band. The atom was also dropped into the widest channel in r²SCAN+rVV10 itself. The path is the lowest over all those hops, which may be joined through copies by symmetry. Hops that looked far lower than the highest weren't climbed. No path was tried on which the atom stays behind in place of one of the sheet's, so a lower route may exist.", "lab_check": "The barriers are unchecked, as we found no measured one for a metal's passage through a known opening. Against related measurements, mostly on supported sheets or bulk crystals, r²SCAN+rVV10 missed two of our marks. Taking a top under the free atom's energy plus 0.3 eV as passable, it gave 4 of 5 reported outcomes (3 of them inferred with DFT's help), but not the only one that was blocked, Au at bilayer silica. For K on graphene it gave a binding 46% (0.46 eV) stronger, and a height just over 7% lower, than those on graphite, against marks of 25% and 7%. It met our marks on 6 bond lengths in graphene's holes (1.2% off on average; 4 are EXAFS fits of N-doped carbon powders) and on adatoms' sites and magnetism (5 of 6 right, but not Co's site).", "known_errors": "The search can miss a lower path or minimum. A second one, with other random starts and twice the effort, moved 5 of 58 random cases' barriers by over 0.1 eV: one down by 0.4 eV (53%), and four up by 8 to 14%. Another learned potential led DFT to a barrier over 0.1 eV lower in 2 of 27 (by 4 to 5%), and to such a deeper minimum in 1 of 28 (by 7% of its binding). Cells about twice as large moved 10 barriers by 0.05 eV on average (1.5% of their mean, but 45% of the smallest), and their binding energies by up to 7%, though the cases that depend most on the k-mesh weren't among them. In 4 cases VASP, on the same structures, differed by up to 0.02 eV in the barrier (at most 8%) and up to 0.13 eV in the binding energy (29% of that one).", "definitions": "A minimum counts if the guest has pulled none of the sheet's atoms from its place and lies within 3.3 Å of the defect's axis, or else only where no other was found. A landing is the lowest such one that an atom dropped from that side relaxed into, which can lie within the sheet, or at which the proposed paths stopped at over 0.5 Å from the middle on that side, if the way from there has the same top. A barrier is the path's top over that landing, so it leaves out the energy to get away again afterwards. The binding energy is the free atom's and the empty sheet's, less that of the deepest minimum that counts, which needn't lie on the path. A height is over the sheet's middle plane, as that lies about the atom. The solid metal is fcc Ca.", "empty_sheet": {"cell": "C66O4", "unstrained_lattice_constant_A": 2.455, "faces_are_alike": true, "widest_straight_channel_radius_to_the_nuclei_A": 1.9, "buckling_A": 0.01, "cell_moment_muB": {"r²SCAN+rVV10": 0.0, "HSE06+rVV10": 0.0, "rev-vdW-DF2": 0.0, "RPBE": 0.0}, "work_function_of_the_upper_face_eV": 3.96, "about": "This is the lowest form that was found from starts near the plain cut. One whose atoms have hopped to other sites could be lower.", "largest_move_as_the_opening_relaxed_A": 0.1}, "free_atom_moment_muB": {"r²SCAN+rVV10": 0.0, "HSE06+rVV10": 0.0, "rev-vdW-DF2": 0.0, "RPBE": 0.0}, "outcome": "In its deepest minimum the guest has opened a bond of the sheet, and pushed one O 1.8 Å from its site. That minimum still counts, as each atom keeps at least half of its bonds.", "energies": {"binding_energy_eV": {"r²SCAN+rVV10": 3.06, "HSE06+rVV10": 2.53, "rev-vdW-DF2": 2.6, "RPBE": 2.01}, "top_over_the_free_atom_eV": {"HSE06+rVV10": -0.72, "RPBE": -0.14}, "deepest_minimum_over_the_solid_metal_eV": {"r²SCAN+rVV10": -0.82}, "deepest_minimum_over_an_adatom_on_the_perfect_sheet_eV": {"r²SCAN+rVV10": -1.86, "HSE06+rVV10": -1.63, "rev-vdW-DF2": -1.68, "RPBE": -1.65}, "top_over_an_adatom_on_the_perfect_sheet_eV": {"HSE06+rVV10": 0.18, "rev-vdW-DF2": -0.03, "RPBE": 0.22}}, "landing_from_above": {"nearest_neighbours_A": {"O": [2.14, 2.32, 2.32, 2.48], "C": [2.35, 2.62]}, "guest_hirshfeld_moment_muB": 0.0, "guest_bader_charge_e": 1.57, "sheet_bonds_opened": ["C–O from 1.38 to 2.76 Å"], "largest_move_of_a_sheet_atom_A": 1.85, "cell_moment_muB": {"r²SCAN+rVV10": 0.0, "HSE06+rVV10": 0.0, "rev-vdW-DF2": 0.0, "RPBE": 0.0}, "work_function_of_the_upper_face_eV": 4.1}, "top_of_the_path": {"nearest_neighbours_A": {"O": [2.11, 2.26, 2.26, 2.33], "C": [2.71]}, "guest_hirshfeld_moment_muB": 0.03, "guest_bader_charge_e": 1.62, "largest_move_of_a_sheet_atom_A": 0.92, "cell_moment_muB": {"r²SCAN+rVV10": 0.02, "HSE06+rVV10": 0.0, "rev-vdW-DF2": 0.0, "RPBE": 0.0}, "about_the_moments": "On the finer k-mesh r²SCAN+rVV10 gives the cell 0.42 μB, so these moments, and the splitting of any levels, come partly from the coarser one.", "work_function_of_the_upper_face_eV": 3.71, "energy_of_bending_the_sheet_alone_eV": 2.12}, "path": {"about": "From above to below, in r²SCAN+rVV10, without the finer mesh. Energies count from the landing from above, and the images' include the smearing's entropy.", "steps": [{"minimum_eV": 0.0, "height_A": 0.85, "nearest_neighbours_A": {"O": [2.14, 2.32, 2.32, 2.48], "C": [2.35, 2.62]}}, {"hop": "a copy of another by symmetry", "top_eV": 1.54, "images_height_A": [0.85, 0.34, -0.65, -1.12, -1.14], "images_eV": [0.0, 0.29, 0.54, 1.58, 0.89], "images_cell_moment_muB": [0, 0, 0, 0, 0]}, {"minimum_eV": 0.9, "height_A": -1.14, "nearest_neighbours_A": {"O": [2.25, 2.25, 2.27, 2.28], "C": [2.65, 2.65]}}, {"hop": "climbed", "top_eV": 1.9, "images_height_A": [-1.14, -1.22, -1.12, -0.96, -0.85], "images_eV": [0.89, 0.99, 1.93, 0.34, 0.0], "images_cell_moment_muB": [0, 0, 0, 0, 0]}, {"minimum_eV": 0.0, "height_A": -0.85, "nearest_neighbours_A": {"O": [2.14, 2.32, 2.32, 2.48], "C": [2.35, 2.62]}}], "crosses_this_far_from_the_axis_A": 0.5, "higher_paths_tops_eV": [2.19, 2.19]}, "structures": {"about": "Cartesian positions in Å, from r²SCAN+rVV10, of the guest and of 24 of the sheet's atoms about its way.", "cell": [[14.728, 0.0, 0.0], [-7.364, 12.755, 0.0], [0.0, 0.0, 14.0]], "empty": ["C -1.78 2.49 0.00", "O -0.58 1.81 0.00", "C -1.82 3.88 0.00", "C 1.82 -3.88 0.00", "O 0.58 -1.81 0.00", "C 1.78 -2.49 0.00", "O 1.86 0.41 0.00", "C 3.04 -0.30 0.00", "C 0.63 2.48 0.00", "C 1.84 1.78 0.00", "C -0.59 4.62 0.00", "C 0.63 3.90 0.00", "C 2.98 -1.72 0.00", "C 4.27 0.37 0.00", "C 3.06 2.49 0.00", "C 4.30 1.79 0.00", "C -4.27 -0.37 0.00", "C -3.06 -2.49 0.00", "C -3.04 0.30 0.00", "O -1.86 -0.41 0.00", "C -2.98 1.72 0.00", "C -0.63 -3.90 0.00", "C -1.84 -1.78 0.00", "C -0.63 -2.48 0.00"], "landing_from_above": ["Ca 0.37 0.37 1.01", "C -1.82 2.53 -0.25", "O -0.62 1.88 -0.45", "C -1.85 3.92 -0.25", "C 1.82 -3.90 0.10", "O 0.60 -1.82 0.31", "C 1.84 -2.52 0.27", "O 2.34 -0.01 1.73", "C 3.15 -0.42 0.82", "C 0.65 2.58 -0.37", "C 1.75 1.79 -0.27", "C -0.62 4.66 -0.30", "C 0.60 3.98 -0.33", "C 3.04 -1.79 0.36", "C 4.28 0.35 0.35", "C 3.00 2.47 -0.10", "C 4.24 1.77 0.14", "C -4.27 -0.35 0.02", "C -3.06 -2.48 0.03", "C -3.06 0.34 0.01", "O -1.84 -0.39 0.18", "C -3.00 1.75 -0.10", "C -0.63 -3.91 0.07", "C -1.83 -1.79 0.10", "C -0.63 -2.50 0.14"], "top_of_the_path": ["Ca 0.20 0.09 -1.23", "C -1.89 2.52 -0.47", "O -0.76 1.95 -0.89", "C -1.85 3.92 -0.29", "C 1.82 -3.90 0.02", "O 0.56 -1.81 -0.08", "C 1.82 -2.50 0.01", "O 1.88 0.41 0.25", "C 3.09 -0.33 0.12", "C 0.73 2.50 -0.11", "C 1.89 1.82 0.10", "C -0.61 4.60 -0.23", "C 0.64 3.90 -0.14", "C 3.00 -1.73 0.05", "C 4.30 0.37 0.13", "C 3.12 2.50 0.17", "C 4.33 1.78 0.17", "C -4.28 -0.37 -0.04", "C -3.08 -2.50 0.00", "C -3.08 0.33 -0.12", "O -1.84 -0.42 -0.23", "C -3.03 1.73 -0.18", "C -0.63 -3.92 0.04", "C -1.85 -1.81 -0.06", "C -0.65 -2.51 -0.01"]}, "run_times": ["relaxation with r²SCAN+rVV10 in our DFT code (2 atoms): 4 s on 8 vCPUs (AMD EPYC).", "starting structures, relaxed by the learned potential PET-MAD-S 1.6 (70 atoms): 58 s on 4 vCPUs (AMD EPYC).", "r²SCAN+rVV10 relaxations in our DFT code, with searches for lower electronic states, 8 runs (70 to 71 atoms): 95 to 874 s each on 16 vCPUs (AMD EPYC, Intel Xeon).", "a search for resting places and paths, by the learned potential PET-MAD-S 1.6 (71 atoms): 470 s on 8 vCPUs (AMD EPYC).", "r²SCAN+rVV10 climbing elastic band in our DFT code, with a search for lower electronic states at its top, 4 runs (71 atoms): 615 to 1,171 s each on 16 vCPUs (AMD EPYC, Intel Xeon).", "single points in our DFT code, with searches for lower electronic states, by r²SCAN+rVV10, rev-vdW-DF2, RPBE, 4 runs (1 to 71 atoms): 111 to 546 s each on 16 vCPUs (AMD EPYC, Intel Xeon).", "HSE06+rVV10 single point in our DFT code, started from r²SCAN+rVV10's, with searches for lower electronic states, 3 runs (1 to 71 atoms): 17 to 32 s each on one H100.", "single points in our DFT code, with searches for lower electronic states, by r²SCAN+rVV10 (70 atoms): 279 s on 16 vCPUs (Intel Xeon).", "HSE06+rVV10 single point in our DFT code, started from r²SCAN+rVV10's, with searches for lower electronic states (70 atoms): 37 s on one H200.", "r²SCAN+rVV10 relaxation of the solid metal in our DFT code (1 atoms): 45 s on 8 vCPUs (AMD EPYC 9755)."]}